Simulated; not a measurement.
{"formula": "Ba2MgWO6", "space_group": "Fm-3m", "property": "the optical frequencies, with the atoms that move in each", "method": {"name": "lattice dynamics at Γ, starting from the crystal as relaxed in revPBE+D3", "program": "our DFT code", "run_in": "revPBE+D3", "as_run": ["Our DFT code calculated the vibrations at Γ by perturbation theory in revPBE+D3, for the relaxed crystal."], "in_general": "The harmonic frequencies at the zone centre of the primitive cell are calculated in the ground state's own method and magnetic order, for a metal or an insulator. They leave out the longitudinal shift, anharmonicity and the rest of the zone, so they can't show that a crystal is stable. Against 15 or more crystals' measurements, r²SCAN's and HSE06's highest frequency was typically 2 or 3% off, more if soft. Our DFT code gives the force constants, or VASP the forces on displaced atoms, from which our own scripts take them. The scripts impose the crystal's symmetry and the acoustic sum rule, and find the modes."}, "notes": ["Our DFT code calculated the vibrations at Γ by perturbation theory in revPBE+D3, for the relaxed crystal."], "values": {"lowest_optical_vibration_at_Γ_in_cm⁻¹": 117, "highest_vibration_at_Γ_without_the_longitudinal_shift_in_cm⁻¹": 796}, "structure": {"cell": {"a": 8.121}, "sites": [["Ba", "8c", 0.25, 0.25, 0.25], ["Mg", "4a", 0, 0, 0], ["W", "4b", 0.5, 0.5, 0.5], ["O", "24e", 0.261, 0, 0]], "relaxed_in": "revPBE+D3", "starting_structure": "a measured one from the Crystallography Open Database"}, "notes_on_the_results": {"notes": ["Optical vibrations at Γ in cm⁻¹, each with the element that has the largest share of its kinetic energy: 117 (×3, 100% Ba), 123 (×3, 100% O), 129 (×3, 52% Ba), 259 (×3, 100% O), 283 (×3, 54% O), 324 (×3, 62% Mg), 427 (×3, 100% O), 552 (×2, 100% O), 587 (×3, 96% O), 796 (100% O). In a polar crystal these are the transverse frequencies.", "Each element's frequency in cm⁻¹, if one of its atoms moved in every primitive cell, all in step, with the other atoms held, as a root mean square over sites and directions: Ba 107, Mg 303, W 226 and O 423. The root mean square of all the frequencies at Γ, with the three acoustic ones as zero, is 352 cm⁻¹."]}, "run_times": {"this_calculation": ["Our DFT code, revPBE+D3 DFPT Γ-point phonons with their ground state (10 atoms, 5×5×5 k-mesh): 47 s on 4 vCPUs (AMD EPYC)."]}}